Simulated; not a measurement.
{"formula": "Tb5O4(SeO3)2Cl3", "space_group": "C2/m", "property": "electric field gradients and quadrupole couplings", "method": {"name": "r²SCAN", "program": "our DFT code", "known_error": "In our tests on 74 crystals, 83 quadrupole couplings of various elements lay typically 10% from the measured ones, and within 25% four times in five, though small ones can be far off."}, "notes": ["The gradients are for atoms at rest. Vzz is the tensor's principal value of largest size. A coupling is the size of eQVzz/h, for the isotope's tabulated quadrupole moment Q (Stone, IAEA, INDC(NDS)-0833, 2021). A site's number counts its element's sites in the structure's order.", "Any hyperfine field from the 4f moments of Tb is left out.", "The remaining notes are on the crystal's structure and ground state.", "Tb is calculated as trivalent, with its 4f electrons held in the core, so their moment and levels are left out. Its PAW file is pslibrary's, regenerated with an added f projector that was set by agreement with VASP.", "Tb's filled 4f level can really lie above the anions' bands, and narrow the gap greatly.", "The gap in r²SCAN is usually too narrow, unless a real 4f level lies inside it."], "caution": "Some of these results are doubtful; see the notes after them.", "structure": {"cell": {"a": 12.186, "b": 5.455, "c": 9.811, "beta": 90.62}, "sites": [["Tb", "2a", 0, 0, 0], ["Tb", "4i", 0.2876, 0, 0.8961], ["Tb", "4i", 0.4012, 0, 0.235], ["Se", "4i", 0.0923, 0, 0.3159], ["Cl", "2d", 0, 0.5, 0.5], ["Cl", "4i", 0.1641, 0, 0.6497], ["O", "4i", 0.2257, 0, 0.2843], ["O", "8j", 0.0563, 0.2375, 0.2048], ["O", "8j", 0.1441, 0.2543, 0.9408]], "relaxed_in": "r²SCAN", "starting_structure": "a calculated one from the Materials Project"}, "values": {"sites": {"Tb1": {"Vzz_1e21_V_per_m2": null}, "Tb2": {"Vzz_1e21_V_per_m2": null}, "Tb3": {"Vzz_1e21_V_per_m2": null}, "Se": {"Vzz_1e21_V_per_m2": -36.7, "asymmetry": 0.1}, "Cl1": {"Vzz_1e21_V_per_m2": 5.88, "asymmetry": 0.06, "Vzz_axis": "towards a neighbouring Tb", "isotope": "35Cl", "quadrupole_coupling_size_MHz": 11.6, "highest_NQR_line_MHz": 5.81}, "Cl2": {"Vzz_1e21_V_per_m2": -2.2, "asymmetry": 0.09, "Vzz_axis": "at 61° to its shortest bond (to Tb)", "isotope": "35Cl", "quadrupole_coupling_size_MHz": 4.34, "highest_NQR_line_MHz": 2.17}, "O1": {"Vzz_1e21_V_per_m2": 13.7, "asymmetry": 0.11, "isotope": "17O", "quadrupole_coupling_size_MHz": 8.46, "highest_NQR_line_MHz": 2.53}, "O2": {"Vzz_1e21_V_per_m2": 13.3, "asymmetry": 0.06, "isotope": "17O", "quadrupole_coupling_size_MHz": 8.2, "highest_NQR_line_MHz": 2.46}, "O3": {"Vzz_1e21_V_per_m2": -1.55, "asymmetry": 0.42, "isotope": "17O", "quadrupole_coupling_size_MHz": 0.959, "highest_NQR_line_MHz": 0.279}}}, "ground_state": {"method": "r²SCAN", "program": "our DFT code", "energy_above_hull_meV_per_atom": 1, "magnetic_order_without_4f_moments": "none"}, "notes_on_the_results": {"notes": ["In 10²¹ V/m², Vzz comes out as −19.6 (asymmetry 0.93) at Tb1, −11.1 (asymmetry 0.84) at Tb2 and −14.2 (asymmetry 0.01) at Tb3. That isn't given as a value, since the 4f electrons are frozen as a round shell, which leaves out their own gradient.", "By Löwdin's projections, Cl1's p orbital along the axis of Vzz holds 1.78 electrons, and the two across it 1.91 each on average; Cl2's p orbital along the axis of Vzz holds 1.88 electrons, and the two across it 1.83 each on average. These counts move charge from anions to cations, so they compare only between sites with like neighbours, and to about 0.03 electron. In our tests an imbalance of under 0.2 electron followed the gradient poorly.", "Where the asymmetry is near 1, Vzz's sign and axis say little."]}, "run_times": {"this_property": ["Our DFT code, r²SCAN single point with electric field gradients (20 atoms, 108 k-points): 9 s on 16 vCPUs (AMD EPYC).", "Our DFT code, r²SCAN single point (20 atoms, 108 k-points): 17 s on 16 vCPUs (AMD EPYC).", "Together these used 6.9 vCPU-minutes."]}}